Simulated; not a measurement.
{"formula": "Y2SeS", "space_group": "R-3m", "property": "relaxed structure and formation energy", "method": {"name": "r²SCAN", "program": "dft", "known_error": "On compounds other than oxides and halides in our tests, it missed measured formation enthalpies by 0.06 eV per atom and volumes by 1.6% on average. Its competing phases and elements may have used any of our builds. Put on one zero, their energies agreed within 0.13 meV per atom in nine of ten, but about one magnetic run in fifty ended in another state."}, "notes": ["A learned potential took the relaxation's first steps, and DFT finished it. No distortion of lower symmetry was looked for, except any that an order of spins or orbitals brings, so the crystal may be unstable against one.", "The hull is built from a list of measured and predicted phases of these elements, in the same method. Most of those were relaxed by a learned potential and then loosely by DFT, which in a few left the potential's cell as it was.", "In our tests the cohesive energies of 22 transition metals missed by 0.4 eV per atom on average, and a compound carries its elements' errors in proportion.", "The states at the Fermi level are averaged over about 0.1 eV.", "The formation energy is relative to hcp Y (ferromagnetic in r²SCAN, unlike the real metal; the moments lower that metal by about 40 meV per Y atom), trigonal Se and orthorhombic S₈."], "caution": "Some of these results are doubtful; see the notes after them.", "structure": {"cell": {"a": 3.979, "c": 19.748}, "sites": [["Y", "6c", 0, 0, 0.2408], ["Se", "3a", 0, 0, 0], ["S", "3b", 0, 0, 0.5]], "relaxed_in": "r²SCAN", "before_relaxation": {"source": "a calculated one from the Alexandria database", "space_group": "R-3m", "cell": {"a": 3.996, "c": 19.765}, "sites": [["Y", "6c", 0, 0, 0.241], ["Se", "3a", 0, 0, 0], ["S", "3b", 0, 0, 0.5]]}}, "values": {"formation_energy_eV_per_atom": -2.153, "energy_above_hull_meV_per_atom": 0, "cohesive_energy_eV_per_atom": 5.58, "band_gap_eV": 0.0, "states_at_fermi_level_per_eV_per_atom": 0.33, "unenhanced_sommerfeld_coefficient_mJ_per_K2_per_mol_of_atoms": 0.78, "density_g_per_cm3": 5.31, "volume_Å3_per_atom": 22.56, "magnetic_order": "none", "dimensions_of_bonding": 3, "is_polar": false, "nearest_neighbours_Å": {"Y–S": 2.72, "Y–Se": 2.94}, "neighbours": {"Y": "3 S at 2.72 Å and 3 Se at 2.94 Å [YS₃Se₃ octahedron, angles 85 to 94°]", "Se": "6 Y at 2.94 Å", "S": "6 Y at 2.72 Å"}, "shortest_distances_of_other_pairs_Å": {"Y–Y": 3.72}, "lowest_mixture_of_other_formulas": [{"formula": "Y4SeS3", "space_group": "P6_3/mmc", "share_of_atoms": 0.571, "formation_energy_eV_per_atom": -2.21, "structure_is_from": "Alexandria"}, {"formula": "Y6Se5S", "space_group": "C2/m", "share_of_atoms": 0.429, "formation_energy_eV_per_atom": -2.061, "structure_is_from": "Alexandria"}], "energy_above_that_mixture_meV_per_atom": -7}, "notes_on_the_results": {"notes": ["Through its 3 Se and 3 S, Y shares edges with 12 Y, and corners with 6 Y (Y–S/Se–Y 180°).", "Learned potentials relaxed some other structures of this formula and put them higher, and DFT didn't calculate them, so one may still be lower. The nearest is in space group R3m, and is estimated to lie about 10 meV per atom higher.", "The relaxed crystal is itself among the listed phases, one from Alexandria.", "No lower state came from starting with parallel spins."]}, "run_times": {"relaxation_and_ground_state": ["The learned potential PET-MAD, first guess at the structure, which DFT may not use (4 atoms): 12 s on 4 vCPUs (AMD EPYC).", "r²SCAN single point, 4 runs (4 atoms): from 6 s (392 k-points, light settings) to 7 s (392 k-points, spin-polarised, light settings) on 4 vCPUs (AMD EPYC), summing to 27 s.", "r²SCAN relaxation (4 atoms, 500 k-points, 5 steps): 12 s on 4 vCPUs (AMD EPYC).", "r²SCAN relaxation (4 atoms, 2,704 k-points, 4 steps): 11 s on 16 vCPUs (AMD EPYC).", "r²SCAN single point with band energies (4 atoms, 500 k-points, bands at 266 k-points): 10 s on 4 vCPUs (AMD EPYC).", "Together these used 7.0 vCPU-minutes."]}}